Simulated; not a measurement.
{"material": "Fdd2 Y₃Ge₅(010) on P-6m2 MoP(0001)", "family": "joints between two conductors", "design": {"substrate": "MoP", "film": "Y3Ge5", "fit": 1}, "method": "One abrupt interface between two stoichiometric slabs in vacuum, at 0 K, with the film strained to the substrate. Indices are on the axes of each space group's standard setting. Each crystal was relaxed beforehand in r²SCAN+rVV10 in VASP. The learned potential PET-MAD ranked its faces and endings, and with D3 chose the arrangement, and but for magnetic metals and some other magnets set the film's thinning and inner displacements and each slab's far face, which DFT holds as they are. r²SCAN+rVV10 in our DFT code (PAW, 480 eV, dipole correction) relaxed up to 6 Å on each side of the interface, and the same atoms of each slab alone, for up to three pairs of endings. The values are those of the pair with the highest work of separation less the cost of its two cuts, which is the potential's less what the bare slabs gain in DFT.", "check_against_measurements": {"summary": "The works were compared with published values for 30 pairs. The 6 pairs of solid elements, whose values rest on estimated surface energies, were 0.27 J/m² off (root mean square), but the 24 of a metal on a carbide, nitride or boride, mostly measured as liquid drops and then raised by 28% (the median by which the solid metals' calculated surface energies exceed their liquids' measured surface tensions), were 1.3 J/m² too high on average, and their differences hardly beat predicting none (1.15 against 1.26 J/m²). The work functions of 41 faces, nearly all of elements, were 0.31 eV off, and 0.11 eV too low on average. Works between other compounds, and the distance, are unchecked. About a fifth of the library was added after this comparison: most of its magnets, ordered alloys and semimetals, every crystal of over 24 atoms, and those with Pr, Nd or a noble gas.", "properties": {"work of separation": {"bar": "missed, with an error in a change of 1.18 J/m², against a bar of 0.45 and 1.44 for predicting no change", "least_change_taken_as_resolved": "1.45 J/m²"}, "contact potential": {"bar": "missed, with an error in a change of 0.41 eV, against a bar of 0.30 and 0.82 for predicting no change", "least_change_taken_as_resolved": "0.45 eV"}}}, "warnings": ["Nothing tests how far the two crystals would react in time, or whether this interface could be grown. Other faces, endings or oxygen contents can give very different values."], "caution": "Some of these results are doubtful; see the notes after them.", "substrate": {"formula": "MoP", "space_group": "P-6m2", "lattice_lengths_A": [3.229, 3.229, 3.18], "face": "(0001)", "cells_in_the_ending": 1, "outer_planes_before_relaxing": "Mo, P at 1.6 Å", "on_the_relaxed_bare_face": "each element's outermost atom lies at a depth of 0.0 Å for Mo and 1.4 Å for P", "bare_work_function_eV": 4.24}, "film": {"formula": "Y3Ge5", "space_group": "Fdd2", "lattice_lengths_A": [5.744, 17.311, 13.691], "face": "(010)", "cells_in_the_ending": 1, "outer_planes_before_relaxing": "YGe, Ge at 1.1 Å, YGe at 1.5 Å, YGe at 2.9 Å", "on_the_relaxed_bare_face": "each element's outermost atom lies at a depth of 0.0 Å for Ge and 0.3 Å for Y", "note": "The lattice lengths are the unstrained crystal's, and the bare levels the strained film's.", "bare_work_function_eV": 4.02}, "fit": "3 cells of Y₃Ge₅(010) on 13 of MoP(0001), with [100] along [1-100], in 117.4 Å² and 176 atoms; the film is strained by +2.2% and −2.6% in the plane and +0.2% along its normal", "values": {"work_of_separation_J_per_m2": 3.37, "shortest_distance_across_A": 2.54, "contact_potential_eV": -0.22}, "standard_errors": {}, "definitions": {"work_of_separation_J_per_m2": "The energy to part the interface into two relaxed slabs, with the film still strained.", "shortest_distance_across_A": "The shortest distance between an atom of the substrate and one of the film.", "contact_potential_eV": "The film's work function less the substrate's, on the bare faces that join."}, "search": ["the learned potential PET-MAD, with D3's dispersion, relaxed 64 placings of 4 pairs of endings, and has a work of separation of 3.59 J/m² for this one", "MoP ends, before relaxing and in one cell of its face, in Mo, P at 1.6 Å", "Y₃Ge₅ ends, before relaxing and in one cell of its face, in YGe, Ge at 1.1 Å, YGe at 1.5 Å, YGe at 2.9 Å"], "other_endings": ["in the same DFT with Y₃Ge₅ ending in Ge, YGe at 0.4 Å, YGe at 1.7 Å, Ge at 2.1 Å, which ranks 0.23 J/m² behind: contact potential −0.26 eV and work of separation 3.15 J/m², with a bare work function of 3.98 eV for Y₃Ge₅ and Ge–Mo nearest across (its joined cell's furthest atom, of Ge, moved 1.93 Å; less sure, for a rearranged joined cell)"], "bonding": "shortest distance across 2.54 Å (Ge–Mo, the film's atom first); contacts within 1.17 times their covalent radii and 0.7 Å of both atoms' shortest: Ge–Mo 17.9 per nm² at 2.54–3.18 Å, Y–Mo 7.7 per nm² at 2.96–3.26 Å", "structure": {"cell_A": [[0.0, 5.593, 0.0], [-20.99, -2.797, 0.0], [0.0, 0.0, 38.4]], "symbols": "P Mo P Mo P Mo P Mo P Mo P Mo P Mo P Mo P Mo P Mo P Mo P Mo P Mo P Mo P Mo P Mo P Mo P Mo P Mo P Mo P Mo P Mo P Mo P Mo P Mo P Mo P Mo P Mo P Mo P Mo P Mo P Mo P Mo P Mo P Mo P Mo P Mo P Mo P Mo P Mo P Mo P Mo P Mo P Mo P Mo P Mo P Mo P Mo P Mo P Mo P Mo P Mo Ge Y Ge Ge Y Ge Y Ge Ge Y Ge Ge Y Ge Y Ge Ge Y Ge Ge Y Ge Y Ge Ge Y Ge Ge Y Ge Y Ge Ge Y Ge Ge Y Ge Y Ge Ge Y Ge Ge Y Ge Y Ge Ge Y Ge Ge Y Ge Y Ge Ge Y Ge Ge Y Ge Y Ge Ge Y Ge Ge Y Ge Y Ge", "substrate_atoms": 104, "positions_from_the_learned_potential_A": [[-19.37, 1.86, 6.81], [-19.38, -0.0, 8.4], [-19.38, 1.86, 9.99], [-19.38, 0.0, 11.59], [-19.37, 1.86, 13.2], [-19.35, 0.0, 14.78], [-19.31, 1.86, 16.48], [-19.33, -0.06, 17.93], [-16.15, 1.86, 6.81], [-16.15, -0.0, 8.4], [-16.15, 1.86, 9.99], [-16.15, 0.0, 11.59], [-16.15, 1.86, 13.18], [-16.16, -0.01, 14.76], [-16.16, 1.87, 16.41], [-16.09, 0.04, 17.9], [-17.76, -0.93, 6.81], [-17.76, 2.79, 8.4], [-17.76, -0.93, 9.99], [-17.76, 2.8, 11.59], [-17.76, -0.94, 13.19], [-17.75, 2.79, 14.79], [-17.72, -0.96, 16.48], [-17.73, 2.8, 18.05], [-12.92, 1.86, 6.81], [-12.92, -0.0, 8.4], [-12.92, 1.86, 9.99], [-12.92, 0.0, 11.59], [-12.91, 1.86, 13.18], [-12.89, -0.02, 14.72], [-12.89, 1.84, 16.29], [-12.89, 0.03, 17.82], [-14.53, -0.93, 6.81], [-14.53, 2.79, 8.4], [-14.53, -0.93, 9.99], [-14.53, 2.8, 11.59], [-14.54, -0.93, 13.18], [-14.54, 2.8, 14.73], [-14.53, -0.92, 16.39], [-14.43, 2.74, 17.8], [-9.69, 1.86, 6.81], [-9.69, -0.0, 8.4], [-9.69, 1.86, 9.99], [-9.69, 0.0, 11.59], [-9.69, 1.86, 13.17], [-9.7, -0.0, 14.76], [-9.74, 1.84, 16.47], [-9.65, 0.01, 18.02], [-11.3, -0.93, 6.81], [-11.3, 2.79, 8.4], [-11.3, -0.93, 9.99], [-11.3, 2.8, 11.59], [-11.3, -0.94, 13.17], [-11.28, 2.8, 14.74], [-11.24, -0.94, 16.47], [-11.43, 2.77, 17.9], [-6.46, 1.86, 6.81], [-6.46, -0.0, 8.4], [-6.46, 1.86, 9.99], [-6.46, 0.0, 11.59], [-6.47, 1.87, 13.19], [-6.47, 0.0, 14.74], [-6.51, 1.88, 16.38], [-6.48, -0.03, 17.81], [-8.07, -0.93, 6.81], [-8.07, 2.79, 8.4], [-8.07, -0.93, 9.99], [-8.07, 2.8, 11.59], [-8.08, -0.93, 13.18], [-8.11, 2.8, 14.75], [-8.14, -0.92, 16.39], [-8.13, 2.83, 17.86], [-3.23, 1.86, 6.81], [-3.23, -0.0, 8.4], [-3.23, 1.86, 9.99], [-3.23, 0.0, 11.59], [-3.23, 1.87, 13.18], [-3.23, 0.0, 14.76], [-3.27, 1.83, 16.42], [-3.22, 0.04, 18.03], [-4.84, 4.66, 6.81], [-4.84, 2.79, 8.4], [-4.84, 4.66, 9.99], [-4.84, 2.8, 11.59], [-4.85, 4.66, 13.18], [-4.85, 2.8, 14.75], [-4.81, 4.7, 16.38], [-4.9, 2.85, 17.85], [-20.99, -0.93, 6.81], [-0.0, 5.59, 8.4], [-20.99, -0.93, 9.99], [0.0, 0.0, 11.59], [-20.98, -0.93, 13.2], [-20.98, 2.8, 14.78], [-20.96, -0.89, 16.4], [-20.96, -2.73, 17.86], [-1.61, 4.66, 6.81], [-1.62, 2.79, 8.4], [-1.61, 4.66, 9.99], [-1.61, 2.8, 11.59], [-1.6, 4.66, 13.19], [-1.62, 2.8, 14.77], [-1.65, 4.68, 16.46], [-1.67, 2.74, 17.88], [-15.18, 1.6, 31.59], [-20.98, 1.46, 31.25], [-19.75, -1.44, 31.42], [-16.38, -0.02, 30.13], [-17.46, 2.88, 29.98], [-18.82, 0.26, 29.71], [-14.06, 1.45, 28.5], [-14.92, -1.33, 28.48], [-18.91, 2.47, 27.44], [-17.49, -0.06, 27.07], [-16.39, 2.8, 27.02], [-19.87, -1.38, 25.72], [-20.98, 1.35, 25.64], [-15.39, 1.09, 25.32], [-17.56, 2.75, 24.26], [-18.39, -0.09, 24.12], [-15.37, -1.1, 23.01], [-20.87, -1.46, 22.77], [-19.79, 1.41, 22.73], [-16.75, 2.95, 21.45], [-17.67, 0.09, 21.01], [-19.57, -1.78, 19.88], [-14.21, -1.17, 20.23], [-15.48, 1.63, 19.81], [-8.18, 4.4, 31.59], [-13.98, -1.33, 31.25], [-12.75, 1.36, 31.42], [-9.38, 2.78, 30.13], [-10.46, 0.08, 29.98], [-11.82, 3.06, 29.71], [-7.06, 4.25, 28.5], [-7.92, 1.46, 28.48], [-11.91, -0.32, 27.44], [-10.49, 2.74, 27.07], [-9.4, 0.0, 27.02], [-12.88, 1.42, 25.72], [-13.98, -1.45, 25.64], [-8.39, 3.88, 25.32], [-10.48, 0.04, 24.15], [-11.42, 2.78, 24.06], [-8.29, 1.76, 22.92], [-13.97, 1.57, 22.72], [-12.76, -1.22, 22.71], [-9.41, 0.19, 21.22], [-10.36, 3.0, 20.89], [-12.81, 1.62, 19.82], [-6.64, 1.71, 20.21], [-7.86, 4.47, 19.78], [-1.19, 1.6, 31.59], [-6.99, 1.46, 31.25], [-5.76, 4.16, 31.42], [-2.38, -0.02, 30.13], [-3.46, 2.88, 29.98], [-4.83, 0.26, 29.71], [-0.06, 1.45, 28.5], [-0.92, 4.26, 28.48], [-4.92, 2.47, 27.44], [-3.49, -0.06, 27.07], [-2.4, 2.8, 27.02], [-5.88, 4.21, 25.72], [-6.98, 1.35, 25.64], [-1.39, 1.09, 25.32], [-3.52, 2.88, 24.35], [-4.47, 0.04, 24.28], [-1.28, 4.14, 22.98], [-6.92, 4.42, 22.75], [-5.7, 1.64, 22.85], [-3.38, 2.52, 19.88], [-3.35, 0.09, 21.66], [-5.17, 4.57, 19.83], [-0.28, 3.85, 20.24], [-1.3, 1.02, 19.86]], "relaxed_positions_A": [[-19.37, 1.86, 6.81], [-19.38, -0.0, 8.4], [-19.38, 1.86, 9.99], [-19.38, 0.0, 11.59], [-19.37, 1.86, 13.19], [-19.34, -0.0, 14.77], [-19.32, 1.84, 16.45], [-19.32, -0.07, 17.92], [-16.15, 1.86, 6.81], [-16.15, -0.0, 8.4], [-16.15, 1.86, 9.99], [-16.15, 0.0, 11.59], [-16.15, 1.86, 13.17], [-16.15, -0.01, 14.76], [-16.16, 1.86, 16.39], [-16.07, 0.04, 17.9], [-17.76, -0.93, 6.81], [-17.76, 2.79, 8.4], [-17.76, -0.93, 9.99], [-17.76, 2.8, 11.59], [-17.76, -0.94, 13.17], [-17.75, 2.8, 14.79], [-17.71, -0.97, 16.47], [-17.75, 2.79, 18.04], [-12.92, 1.86, 6.81], [-12.92, -0.0, 8.4], [-12.92, 1.86, 9.99], [-12.92, 0.0, 11.59], [-12.91, 1.86, 13.17], [-12.9, -0.02, 14.73], [-12.89, 1.85, 16.3], [-12.92, 0.05, 17.81], [-14.53, -0.93, 6.81], [-14.53, 2.79, 8.4], [-14.53, -0.93, 9.99], [-14.53, 2.8, 11.59], [-14.53, -0.93, 13.17], [-14.54, 2.8, 14.73], [-14.53, -0.94, 16.37], [-14.47, 2.73, 17.79], [-9.69, 1.86, 6.81], [-9.69, -0.0, 8.4], [-9.69, 1.86, 9.99], [-9.69, 0.0, 11.59], [-9.69, 1.86, 13.17], [-9.71, 0.01, 14.77], [-9.74, 1.85, 16.47], [-9.67, 0.01, 18.01], [-11.3, -0.93, 6.81], [-11.3, 2.79, 8.4], [-11.3, -0.93, 9.99], [-11.3, 2.8, 11.59], [-11.29, -0.93, 13.17], [-11.28, 2.8, 14.75], [-11.26, -0.94, 16.47], [-11.43, 2.77, 17.91], [-6.46, 1.86, 6.81], [-6.46, -0.0, 8.4], [-6.46, 1.86, 9.99], [-6.46, 0.0, 11.59], [-6.47, 1.88, 13.18], [-6.48, 0.01, 14.74], [-6.51, 1.88, 16.39], [-6.49, -0.03, 17.83], [-8.07, -0.93, 6.81], [-8.07, 2.79, 8.4], [-8.07, -0.93, 9.99], [-8.07, 2.8, 11.59], [-8.08, -0.93, 13.18], [-8.12, 2.8, 14.75], [-8.13, -0.91, 16.38], [-8.12, 2.85, 17.86], [-3.23, 1.86, 6.81], [-3.23, -0.0, 8.4], [-3.23, 1.86, 9.99], [-3.23, 0.0, 11.59], [-3.23, 1.87, 13.18], [-3.22, 0.01, 14.77], [-3.26, 1.86, 16.4], [-3.22, 0.05, 18.02], [-4.84, 4.66, 6.81], [-4.84, 2.79, 8.4], [-4.84, 4.66, 9.99], [-4.84, 2.8, 11.59], [-4.85, 4.67, 13.18], [-4.85, 2.8, 14.75], [-4.83, 4.7, 16.35], [-4.93, 2.88, 17.86], [-20.99, -0.93, 6.81], [-0.0, 5.59, 8.4], [-20.99, -0.93, 9.99], [0.0, 0.0, 11.59], [-20.98, -0.93, 13.19], [-20.97, 2.8, 14.78], [-20.96, -0.9, 16.38], [-20.95, -2.73, 17.86], [-1.61, 4.66, 6.81], [-1.62, 2.79, 8.4], [-1.61, 4.66, 9.99], [-1.61, 2.8, 11.59], [-1.61, 4.66, 13.18], [-1.62, 2.81, 14.77], [-1.64, 4.67, 16.44], [-1.65, 2.73, 17.89], [-15.15, 1.6, 31.64], [-20.95, 1.46, 31.3], [-19.72, -1.44, 31.48], [-16.35, -0.02, 30.19], [-17.43, 2.88, 30.03], [-18.79, 0.26, 29.77], [-14.03, 1.45, 28.55], [-14.89, -1.33, 28.53], [-18.88, 2.47, 27.49], [-17.46, -0.06, 27.12], [-16.37, 2.8, 27.08], [-19.85, -1.38, 25.77], [-20.95, 1.35, 25.69], [-15.36, 1.09, 25.38], [-17.55, 2.75, 24.31], [-18.38, -0.1, 24.16], [-15.37, -1.12, 23.03], [-20.85, -1.46, 22.82], [-19.78, 1.43, 22.77], [-16.76, 2.89, 21.47], [-17.64, 0.06, 21.08], [-19.57, -1.75, 19.9], [-14.13, -1.24, 20.24], [-15.43, 1.58, 19.84], [-8.16, 4.4, 31.64], [-13.96, -1.33, 31.3], [-12.73, 1.36, 31.48], [-9.36, 2.78, 30.19], [-10.43, 0.08, 30.03], [-11.8, 3.06, 29.77], [-7.03, 4.25, 28.55], [-7.89, 1.46, 28.53], [-11.89, -0.32, 27.49], [-10.46, 2.74, 27.12], [-9.37, 0.0, 27.08], [-12.85, 1.42, 25.77], [-13.96, -1.45, 25.69], [-8.36, 3.88, 25.38], [-10.49, 0.04, 24.21], [-11.4, 2.76, 24.08], [-8.27, 1.76, 22.96], [-13.97, 1.54, 22.78], [-12.76, -1.22, 22.78], [-9.44, 0.21, 21.22], [-10.33, 3.01, 20.97], [-12.75, 1.56, 19.87], [-6.59, 1.7, 20.25], [-7.89, 4.48, 19.8], [-1.16, 1.6, 31.64], [-6.96, 1.46, 31.3], [-5.73, 4.16, 31.48], [-2.36, -0.02, 30.19], [-3.44, 2.88, 30.03], [-4.8, 0.26, 29.77], [-0.04, 1.45, 28.55], [-0.9, 4.26, 28.53], [-4.89, 2.47, 27.49], [-3.47, -0.06, 27.12], [-2.37, 2.8, 27.08], [-5.85, 4.21, 25.77], [-6.96, 1.35, 25.69], [-1.37, 1.09, 25.38], [-3.51, 2.89, 24.41], [-4.44, 0.04, 24.3], [-1.27, 4.14, 23.06], [-6.91, 4.44, 22.8], [-5.69, 1.68, 22.92], [-3.41, 2.46, 19.88], [-3.33, 0.12, 21.68], [-5.18, 4.57, 19.86], [-0.25, 3.89, 20.27], [-1.29, 1.03, 19.87]], "largest_force_eV_per_A": 0.063}, "notes_on_the_results": {"warnings": ["The joined cell has rearranged, moving an atom of Ge in Y₃Ge₅ by 1.9 Å, and another search could end elsewhere.", "Alone, the slab of Y₃Ge₅ has rearranged, moving an atom of Ge by 1.8 Å, much as in the joined cell. Its bare levels are that slab's, and the work is measured against it."]}, "run_times": ["structure search with the learned potential PET-MAD and D3 (176 atoms): 385 s on 16 vCPUs (AMD EPYC).", "r²SCAN+rVV10 relaxation of a slab in our DFT code, 5 runs (72 to 176 atoms): 124 to 2,335 s each on 16 vCPUs (AMD EPYC, Intel Xeon).", "r²SCAN+rVV10 single point of a slab in our DFT code, 2 runs (176 atoms): 163 to 273 s each on 60 vCPUs (AMD EPYC, Intel Xeon).", "r²SCAN+rVV10 single point of a slab in our DFT code, 3 runs (72 to 104 atoms): 93 to 149 s each on 16 vCPUs (AMD EPYC, Intel Xeon)."]}